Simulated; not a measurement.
{"formula": "CaS3O10", "space_group": "P2_1/c", "property": "band gap", "method": {"name": "HSE06, without phonons or spin–orbit coupling, but for the values that name the coupling", "program": "dft"}, "notes": ["Coordinates of k are in the reciprocal axes of the conventional cell."], "values": {"band_gap_eV": 7.28, "gap_type": "direct", "valence_top_at": "Γ", "conduction_bottom_at": "Γ", "least_direct_gap_eV": 7.28, "band_gap_with_spin_orbit_eV": 7.28}, "structure": {"cell": {"a": 8.425, "b": 9.075, "c": 12.935, "beta": 128.83}, "sites": [["Ca", "4e", 0.2259, 0.2253, 0.0228], ["S", "4e", 0.0556, 0.0763, 0.2128], ["S", "4e", 0.2961, 0.612, 0.1388], ["S", "4e", 0.3533, 0.6645, 0.502], ["O", "4e", 0.0078, 0.5759, 0.6728], ["O", "4e", 0.0918, 0.6552, 0.0795], ["O", "4e", 0.1182, 0.1609, 0.1497], ["O", "4e", 0.1646, 0.1045, 0.3511], ["O", "4e", 0.1784, 0.6497, 0.3488], ["O", "4e", 0.3196, 0.5644, 0.5716], ["O", "4e", 0.328, 0.0423, 0.6338], ["O", "4e", 0.3299, 0.6721, 0.0273], ["O", "4e", 0.4526, 0.6863, 0.26], ["O", "4e", 0.4608, 0.1578, 0.9793]], "relaxed_in": "r²SCAN", "starting_structure": "a calculated one from the Materials Project"}, "ground_state": {"method": "r²SCAN", "program": "dft", "energy_above_hull_meV_per_atom": 0, "band_gap_eV": 5.98, "magnetic_order": "none"}, "notes_on_the_results": {"notes": ["The valence bands are as high at the zone-boundary point k = (0.5, 0, 0), to within 0.01 eV.", "Spin–orbit coupling doesn't change the gap in r²SCAN on this structure, and so is taken not to change HSE06's."], "on_the_method": {"known_error": "In our tests on 19 crystals other than halides to which it gave over 6 eV, HSE06 missed the measured gap, mostly an edge of absorption, by 0.65 eV on average, and was usually too narrow."}}, "run_times": {"this_property": ["HSE06 single point with band energies (56 atoms, 8 k-points, bands at 4 k-points): 48 s on 32 vCPUs (AMD EPYC).", "r²SCAN+SOC single point with band energies (56 atoms, 12 k-points, with a search for the band edges over many further k-points): 58 s on 16 vCPUs (AMD EPYC).", "Together these used 41 vCPU-minutes.", "Of these, the runs added for a study of the band edges with spin–orbit coupling (methods run: r²SCAN+SOC) used 15 vCPU-minutes.", "A calculation may also rest on runs that weren't added for it."]}}